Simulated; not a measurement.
{"formula": "ZrNb3Sn2C2", "space_group": "P3m1", "property": "surface energy and work function", "of": {"face": "(0 0 0 1)", "terminations": ["Sn, with Nb at 2.30 Å, C at 3.44 Å, Nb at 4.58 Å, Sn at 6.88 Å and Nb at 9.18 Å beneath it as cut", "Zr, with C at 1.29 Å beneath it as cut"]}, "method": {"name": "r²SCAN on a slab", "program": "dft", "known_error": "In our r²SCAN tests, work functions were 0.2 eV too low on average and up to 0.7 (37 faces of 16 crystals), and five elements' mean surface energies within 21% of measurement; compounds' are untested."}, "notes": ["The surface stress is rough: in our test on one face of a metal, it went from 0.8 to 1.9 N/m with the mesh and the thickness.", "The cut breaks 32.3 Zr–Sn (3.09 Å) bonds per nm², for the two new faces together.", "The slab's two sides differ, so its energy and stress are their means, and any pair of numbers is in the order of the terminations.", "The slab is bare and stoichiometric. A learned potential (PET-OMat) chose its cut and starting positions, from which r²SCAN relaxed it, with its middle held. A reconstruction may have been missed, and no other thickness was tried.", "The values leave out spin–orbit coupling."], "structure": {"cell": {"a": 3.275, "c": 14.086}, "sites": [["Zr", "1a", 0, 0, 0], ["Nb", "1a", 0, 0, 0.3373], ["Nb", "1b", "1/3", "2/3", 0.4986], ["Nb", "1b", "1/3", "2/3", 0.8256], ["Sn", "1a", 0, 0, 0.6623], ["Sn", "1b", "1/3", "2/3", 0.1737], ["C", "1c", "2/3", "1/3", 0.4179], ["C", "1c", "2/3", "1/3", 0.9082]], "relaxed_in": "r²SCAN", "starting_structure": "a calculated one from the Open Quantum Materials Database", "slab": {"atoms": 8, "thickness_A": 14.1, "surface_cell": {"a": 3.27, "b": 3.28, "gamma": 120.0}}}, "values": {"mean_surface_energy_J_per_m2": 1.8, "work_function_eV": [5.01, 4.45], "mean_tensile_surface_stress_averaged_over_directions_N_per_m": 2.5, "outer_atoms_move_out_from_slab_middle_A": [{"Sn": 0.19}, {"Zr": -0.03}]}, "ground_state": {"method": "r²SCAN", "program": "dft", "energy_above_hull_meV_per_atom": 8, "magnetic_order": "none"}, "run_times": {"this_property": ["The learned potential PET-OMat, first guess at the structure, which DFT may not use (8 atoms): 7 s on 4 vCPUs (AMD EPYC).", "The learned potential PET-OMat, screening and relaxations of candidate slabs, 3 runs (at most 112 atoms): from 47 s (1 face) to 5.6 min (14 faces) on 16 vCPUs (AMD EPYC), summing to 7.6 min.", "r²SCAN relaxation in a fixed cell (8 atoms, 121 k-points, cell with vacuum, 4 steps): 24 s on 4 vCPUs (Intel Xeon).", "r²SCAN relaxation in a fixed cell, 2 runs (32 atoms, 33 k-points, cell with vacuum): 33 s (5 steps) and 81 s (6 steps) on 16 vCPUs (AMD EPYC).", "r²SCAN single point, 2 runs (8 atoms): 25 s (289 k-points, cell with vacuum) and 47 s (1,445 k-points) on 4 vCPUs (Intel Xeon).", "r²SCAN single point, 4 runs: from 34 s (8 atoms, 1,564 k-points) to 63 s (32 atoms, 68 k-points, cell with vacuum) on 16 vCPUs (AMD EPYC), summing to 3.1 min.", "Together these used 3.5 vCPU-hours.", "These runs were for 3 cuts of its faces together."]}}